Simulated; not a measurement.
{"property": "adsorption energy beyond DFT", "adsorbate": "SiMe3(OMe)", "adsorbate_name": "methoxytrimethylsilane", "adsorbate_formula": "C4H12OSi", "surface": "bare Ru(0001)", "series": ["Adsorption of trimethylsilyl compounds, Me3SiX, on bare Ru(0001), changing the group X", "Adsorption of SiMe3(OMe) on the close-packed faces of bare metals, changing the metal", "Adsorption of SiMe3(OMe) on the metals, nitrides and oxides that meet in selective deposition, changing the surface", "Adsorption of SiMe3(OMe) on Ru(0001), changing how the surface is ended"], "definition": "The energy of the slab with one adsorbate, less those of the relaxed clean slab and the free adsorbate, so that a negative one means binding. It has no zero-point, thermal or spin–orbit term.", "slab": "The slab was cut from the bulk crystal, with 4 atomic layers. The lowest 2 are held at the bulk's places. Its cell has 64 Ru, and one adsorbate on one side, which is 0.99 per nm².", "structures": "A value beyond DFT is from single points on r²SCAN+rVV10's lattice and structures, and not at its own minimum. The structure with the adsorbate is the lowest found in which it stays whole, from poses that learned potentials proposed. Its O is bonded to 1 Ru of the surface.", "methods": {"RPA": "Exact exchange and the RPA's correlation on PBEsol's orbitals, with PAW, cutoffs of 570 eV for the orbitals and 200 eV for the response, and the DFT code's own corrections for that cutoff and for the mesh. It takes the whole slab, without spin, in a cell 26 Å high, with a shifted 2×2 mesh, and the free adsorbate in a box. The slab has Fermi–Dirac smearing of 0.1 eV.", "the functionals": "Plane-wave PAW DFT, with a dipole correction and Gaussian smearing of 0.2 eV, extrapolated to none. r²SCAN+rVV10 relaxed the slabs at a cutoff of 570 eV with a shifted 2×2 mesh, and their energies are single points with a shifted 3×3 mesh. rev-vdW-DF2 and vdW-DF2 each relaxed the lowest structure and its references again, with no search of its own (so a looser form may be lower in it) and with the slab scaled to its own lattice, at 510 eV (570 for vdW-DF2). The free adsorbate is in a box, at Γ with 0.01 eV of smearing, relaxed from a conformer that the learned potential OrbMol chose. The DFT code's cutoffs are the middle of a smooth edge, and its single points have its search for lower electronic states. The slab's runs have no spin."}, "known_errors": {"beyond DFT": "This sort of face and adsorbate is unchecked against measurements. Against 16 measured energies of NH₃ and small organic molecules on Cu, Ag, Au and Pt, RPA erred by 0.12 eV (18%) on average, and missed our marks for changes between like cases; r²SCAN+rVV10 erred by 0.22 eV (31%) in the same cases. In tests of convergence alone, a finer mesh or a higher response cutoff moved the RPA by 0.01 eV (1%) on average.", "the functionals": "Against 16 measured energies of NH₃ and small organic molecules on Cu, Ag, Au and Pt, r²SCAN+rVV10 failed our check. It missed them by 0.22 eV on average (31% of their mean), always binding too strongly, and changes between like cases by 0.22 eV (42%). The other methods' errors in the energies were 11% in rev-vdW-DF2, 34% in vdW-DF2 and 55% in RPBE (4 cases). None of those adsorbates had Si. Against the RPA on its own structures, on Cu, Ru, Mo and TiN, r²SCAN+rVV10 bound molecules more strongly by 0.42 eV on average (44%, in 38 cases), and atoms and radicals by 0.45 eV (12%, in 17). rev-vdW-DF2 did so by 21% and 13%. In 70 random cases, two searches that were at least as thorough as this one differed by over 0.05 eV in five (by up to 1.2 eV, or about 50%), and in a sixth only one of them found a minimum with the molecule whole. So a lower structure is missed in a few per cent or more. In 25 cases, 1.3 to 2 times the area moved the energy by 0.02 eV on average (1%), and 0.19 at most. On ten metallic faces two more held layers moved CO's and O's energies by 0.06 eV on average (2%), and by 0.13 at most."}, "adsorption_energy_eV": {"RPA": -0.55, "r²SCAN+rVV10": -1.04, "rev-vdW-DF2": -0.77, "vdW-DF2": -0.54}, "agreement": "All the methods agree on the sign.", "structure": {"about": "In Å, from the slab's nearest atom, with z along the outward normal.", "cell_ang": [[10.788, 0.0, 0.0], [-5.394, 9.343, 0.0], [0.0, 0.0, 27.0]], "adsorbate": ["Si 1.72 -0.44 3.47", "C 2.09 0.39 5.09", "H 1.22 0.32 5.74", "H 2.31 1.45 4.95", "H 2.93 -0.06 5.63", "C 0.11 0.21 2.81", "H -0.28 -0.47 2.01", "H -0.68 0.18 3.56", "H 0.19 1.24 2.45", "C 1.70 -2.29 3.64", "H 0.99 -2.59 4.41", "H 2.68 -2.69 3.92", "H 1.40 -2.78 2.71", "C 4.28 -0.16 2.81", "O 2.93 0.01 2.36", "H 4.38 0.15 3.86", "H 4.93 0.50 2.21", "H 4.60 -1.20 2.70"], "nearest_atoms_of_the_slab": ["Ru 0.00 0.00 0.00", "Ru 2.73 -0.01 0.04", "Ru 5.44 0.00 -0.03", "Ru 1.37 -2.37 -0.02", "Ru -1.34 -2.36 -0.02", "Ru 1.38 2.37 -0.03", "Ru 4.07 -2.37 -0.03", "Ru 4.07 2.37 -0.03", "Ru -1.34 2.35 -0.03", "Ru -2.69 -0.01 -0.03", "Ru 6.77 2.34 -0.02", "Ru 2.72 -4.67 -0.03", "Ru 0.02 -4.67 -0.02", "Ru 6.77 -2.34 -0.02"]}, "run_times": ["the RPA on PBEsol's orbitals, in the DFT code, 2 runs (64 to 82 atoms): 206 to 215 s each on one H200.", "the RPA on PBEsol's orbitals, for the free adsorbate, in the DFT code (18 atoms): 50 s on one H100."]}